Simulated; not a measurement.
{"formula": "Na3La2NpTe6", "space_group": "C2/m", "property": "relaxed structure and formation energy", "method": {"name": "r²SCAN+rVV10", "program": "dft", "known_error": "On compounds of Pa to Cm in our tests, with or without rVV10, it missed over 50 measured formation enthalpies by 0.07 to 0.08 eV per atom and 147 volumes by 2.2% on average."}, "notes": ["A learned potential took the relaxation's first steps, and DFT finished it. No distortion of lower symmetry was looked for, except any that an order of spins or orbitals brings, so the crystal may be unstable against one.", "The values with spin–orbit coupling rest on a further run, with no atom moved and the spins started along c. All the others leave it out. With Pa to Cm we haven't tested the coupling's effect on the formation energy against measurement, and it can differ much between functionals and between programs.", "The hull is built from a list of measured and predicted phases of these elements, in the same method. Most of those were relaxed by a learned potential and then loosely by DFT, which in a few left the potential's cell as it was.", "In our tests the cohesive energies of Th to Cm missed by up to 1 eV per atom.", "A label such as Na1 counts that element's sites, in the structure's order.", "The formation energy is relative to bcc Na, double hcp La, α-Np and trigonal Te.", "Our list of phases has no other structure of this formula, so none was compared.", "A partly filled 5f shell has several states in r²SCAN, and a calculation can end in one that is up to 0.1 eV per atom above the lowest, with another gap and another ranking of the magnetic orders.", "The moments on neptunium are the spins alone, without the orbital moment, which opposes the spin and is usually as large or larger. The real moments on neptunium, and their order, may be quite different, or they may vanish.", "Neptunium has no stable isotope, so this crystal is radioactive.", "Its gap is called direct or indirect in the zone of the magnetic cell, which is twice as large as the crystal's primitive cell and folds its bands.", "With moments on an open 5f shell, the gap in r²SCAN+rVV10 was typically one to two thirds of HSE06's in our tests, both without spin–orbit coupling, which may narrow them.", "With spin–orbit coupling a gap in r²SCAN+rVV10 is usually too narrow, so it needn't be nearer the real one than the gap without.", "r²SCAN+rVV10 can choose the wrong magnetic order, or give one to a crystal that really has none."], "caution": "Some of these results are doubtful; see the notes after them.", "values": {"formation_energy_eV_per_atom": -1.543, "energy_above_hull_meV_per_atom": 0, "cohesive_energy_eV_per_atom": 4.19, "band_gap_eV": 1.25, "gap_is_direct": true, "least_direct_gap_eV": 1.25, "density_g_per_cm3": 5.55, "volume_Å3_per_atom": 33.67, "magnetic_order": "antiferromagnetic", "kind_of_order_is_decided_in_this_method": false, "net_moment_μB_per_formula_unit": 0.0, "formation_energy_with_spin_orbit_eV_per_atom": -1.52, "band_gap_with_spin_orbit_eV": 1.01, "dimensions_of_bonding": 3, "is_polar": false, "nearest_neighbours_Å": {"Np–Te": 3.17, "La–Te": 3.22, "Na–Te": 3.23}, "neighbours": {"Na1": "6 Te (4 at 3.24 and 2 at 3.29 Å) [NaTe₆ octahedron]", "Na2": "6 Te (2 at 3.23, 2 at 3.25 and 2 at 3.27 Å) [NaTe₆ octahedron]", "La": "6 Te at 3.22 Å [LaTe₆ octahedron]", "Np": "6 Te (2 at 3.17 and 4 at 3.18 Å) [NpTe₆ octahedron]", "Te1": "1 Np at 3.17 Å, 2 La at 3.22 Å and 3 Na (2 at 3.25 and 1 at 3.29 Å)", "Te2": "1 Np at 3.18 Å, 2 La at 3.22 Å and 3 Na (1 at 3.23, 1 at 3.24 and 1 at 3.27 Å)"}, "lowest_mixture_of_other_formulas": [{"formula": "NaLaTe2", "space_group": "R-3m", "share_of_atoms": 0.667, "formation_energy_eV_per_atom": -1.645, "structure_is_by_analogy": true}, {"formula": "NaNpTe2", "space_group": "R-3m", "share_of_atoms": 0.333, "formation_energy_eV_per_atom": -1.338, "structure_is_from": "Alexandria"}], "energy_above_that_mixture_meV_per_atom": 0}, "structure": {"cell": {"a": 7.937, "b": 13.767, "c": 7.856, "beta": 109.73}, "sites": [["Na", "2a", 0, 0, 0], ["Na", "4g", 0, 0.3321, 0], ["La", "4h", 0, 0.1666, 0.5], ["Np", "2d", 0, 0.5, 0.5], ["Te", "4i", 0.2533, 0, 0.7442], ["Te", "8j", 0.2454, 0.3355, 0.7446]], "relaxed_in": "r²SCAN+rVV10", "before_relaxation": {"source": "a calculated one from the Alexandria database", "space_group": "C2/m", "cell": {"a": 7.985, "b": 13.808, "c": 7.961, "beta": 109.46}, "sites": [["Na", "2a", 0, 0, 0], ["Na", "4g", 0, 0.3316, 0], ["La", "4h", 0, 0.1658, 0.5], ["Np", "2d", 0, 0.5, 0.5], ["Te", "4i", 0.2534, 0, 0.74], ["Te", "8j", 0.2433, 0.3366, 0.7395]]}}, "notes_on_the_results": {"notes": ["Through its 6 Te, each Na shares edges with 6 Na, 4 La and 2 Np, and corners with 4 La and 2 Np. Through its 6 Te, La shares edges with 6 Na, 3 La and 3 Np, and corners with 6 Na. Through its 6 Te, Np shares edges with 6 Na and 6 La, and corners with 6 Na.", "The magnetic order is undecided, since the lowest states are too close to rank with confidence.", "The gap depends on the order: in r²SCAN+rVV10 and on the same k-points, another state, with a net moment of 4.0 μB per formula unit, has a gap that is 0.17 eV narrower.", "Its band edges weren't searched for again with spin–orbit coupling, so its gap with that may be too wide.", "A run with spin–orbit coupling can settle in several states, so it was started both afresh and from the saved density of a run without the coupling. The start from the density gives the values with the coupling, since it ended 181 meV per Np atom below the fresh start, which had a gap of 0.76 eV. These starts can't rule out a still lower state. Each run that read the density was on the DFT code, and its time includes a repeat of the run that saved it."]}, "run_times": {"relaxation_and_ground_state": ["The learned potential PET-OMat, first guess at the structure, which DFT may not use (12 atoms): 8 s on 4 vCPUs (AMD EPYC).", "r²SCAN+rVV10 single point, 7 runs (12 atoms, spin-polarised): from 61 s (24 k-points, light settings) to 3.6 min (3×3×3 k-mesh) on 4 vCPUs (Intel Xeon), summing to 15 min.", "r²SCAN+rVV10 single point, 9 runs (spin-polarised): from 36 s (24 atoms, 12 k-points, light settings) to 14 min (24 atoms, 48 k-points) on 16 vCPUs, summing to 38 min.", "r²SCAN+rVV10 relaxation, 3 runs (spin-polarised): from 3.6 min (12 atoms, 3×3×3 k-mesh, 6 steps) to 8.7 min (24 atoms, 12 k-points, 4 steps) on 16 vCPUs (Intel Xeon), summing to 17 min.", "r²SCAN+rVV10 single point with band energies, 3 runs (24 atoms, spin-polarised): from 94 s (12 k-points, bands at 12 k-points) to 11 min (48 k-points, bands at 80 k-points) on 16 vCPUs (Intel Xeon), summing to 23 min.", "r²SCAN+rVV10+SOC single point with band energies, 2 runs (24 atoms, 12 k-points, bands at 12 k-points): 16 to 22 min each on 16 vCPUs (Intel Xeon).", "Together these used 32 vCPU-hours."]}}